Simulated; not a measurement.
{"film": "amorphous In–Ga–Zn oxide (In:Ga:Zn = 2:3:1)", "defect": "one H in an oxygen vacancy", "series": "Single H atoms in oxygen vacancies in amorphous In–Ga–Zn oxide (In:Ga:Zn = 2:3:1), from site to site", "method": "Plane-wave PAW DFT in our DFT code, at the one k-point (¼, ¼, ¼) and at the film's own fixed lattice. r²SCAN found the structures, with the middle of a smooth cutoff at 330 eV in the searches and then at 540 eV. HSE06, DD-PBE0 and HISS are single points at those structures, at 510 eV. DD-PBE0 has 1/ε∞ = 0.282 of exact exchange, by the film's calculated ε∞, and HISS is a double range-separated hybrid. An even number of electrons was relaxed without spin, and then tested for a lower magnetic state in r²SCAN, but in the hybrids only at saddles with a narrow gap. \"HSE06, relaxed\" is no single point, but has each structure converged again in HSE06. At each charge DFT relaxed starting structures about the site, and for a full shell that stayed there a learned potential proposed more. The lowest form at the site was taken, which needn't be the lowest in the cell. Where hops were searched, it then settled, step by step, into any lower minimum that it reaches with its electrons kept, either over less than 0.2 eV or, if that minimum is no hop away, by a way no higher than its lowest hop. Values are for the settled form unless they say otherwise. Only forms with the H on metal were searched, and a hydroxyl beside trapped electrons may lie lower. Further electrons count as the defect's if a metal within 4.2 Å of the H has a good share of them, so their trap may be a new bond beside it. Some starts at −1 moved metals or an O by 1 to 3 Å to make room for one, and how fast such a form arises is unknown. The learned potential followed up only the first round of those starts, and only where that gave a new or lower form. A formation energy has the Fermi level at the conduction edge, counts O from ½O₂ and H from ½H₂ at rest, and has Kumagai and Oba's correction for a charge's images. A level (q/q′) is the Fermi level at which those charges tie. Levels are counted from the same method's conduction edge in the perfect cell, with its atoms at rest, so a negative one is in the gap and a positive one in the band. That edge is at Γ, from a 2×2×2 mesh. Electrons that spread over more than a quarter of the atoms are the band's, and give no value. Atoms' shares and charges, lengths and harmonic wavenumbers are r²SCAN's. A free energy adds the ideal gas and three modes for each atom that comes or goes, and no other change in the film's vibrations or edges. To see whether the glass itself had relaxed, each full shell's form was undone, with any missing O put back in the best of up to 25 holes. A form one hop away wasn't, and may include such a gain. It's the end of one of the lowest few hops, and others may end lower. In, Ga and Zn count as bonded to O within 2.65, 2.35 and 2.5 Å, and to H within 2.45, 2.2 and 2.25. A bond to O is broken or made if it passes that by 0.15 Å on both sides. Coordinates are in Å from the O, the vacant site, the H or the middle of two H.", "film's_making": "The film is modelled by 8 cubic, periodic and stoichiometric cells of 174 atoms, with no surface and no hydrogen of their own. A learned potential cooled each from a melt, at 10 K/ps from 1,900 to 700 K, at no pressure. r²SCAN relaxed the cells to zero pressure, though a cube keeps a shear stress of about 1 GPa, and aged them: it put a vacancy (neutral, and +2) or a proton at each O, or a hydride beside each metal atom, relaxed, undid that and relaxed again, and kept any form that was over 0.04 eV lower with no O–O or metal–metal bond. A wider search can still find lower ones. A sputtered or ALD film isn't made so, and its structure may differ.", "known_errors": "At 34 sites r²SCAN's search was repeated with twice the effort and another seed. Of their 60 forms, 49 kept their energy within 0.05 eV. Seven came out lower, by up to 0.4 eV (about 30% of r²SCAN's gap), and four higher, by up to 0.75. Forms in five compositions were relaxed again in cells eight times as large, in r²SCAN at the lower cutoff and with no new search. Some bare vacancies then gave their electrons to the band, and fell by 0.4 to 1.5 eV (30% of r²SCAN's gap or more), so the small cell can hold forms that a film wouldn't. They were all three neutral ones whose filled level lay within 0.3 eV of the conduction edge, three of 13 from there to 0.7, and seven of nine at +1 within 0.6, but none of 13 deeper forms. With electrons kept at the defect, 39 levels moved by 0.05 eV (root mean square; 4% of that gap), and 81 formation energies by 0.06, but 20 others, in which more than five atoms move over 0.5 Å, by 0.18 (15%). At the same structures, 16 r²SCAN levels differed in VASP by 0.04 eV, and 40 formation energies by 0.07 (root mean squares; 3 and 5% of the gap). From each method's conduction edge, 29 levels lay on average 0.57 eV higher in r²SCAN than in the RPA with G₀W₀'s edge, and 0.40 higher in HSE06 (19 and 14% of G₀W₀'s gap). DD-PBE0's and HISS's differed from the RPA's by 2 and 5% of it (root mean squares), though their gaps are 17% wider. Those tests were made before starts that rearrange the film were added at −1. With about twice the starts, that form's energy then stayed within 0.05 eV at 11 of 16 sites, fell at two, by up to 0.7 eV (about half of r²SCAN's gap), and rose at three, by up to 0.5. In cells eight times as large, 20 forms with two electrons trapped beside one H were relaxed again too. Five of the nine whose filled level lay over r²SCAN's conduction edge or within 0.3 eV of it gave them to the band, but none of 11 deeper ones. With their electrons kept, their levels moved by 0.05 eV (root mean square; 3% of r²SCAN's gap). ", "lab_check": "We found no measured thermodynamic level or formation energy of this defect in an amorphous film, so those and their trends with composition are unchecked. In crystalline ZnO, r²SCAN makes H on an O site a shallow donor, as is observed. Five of hydrogen's harmonic wavenumbers in crystalline ZnO and In₂O₃ were 5.3% from measured ones in r²SCAN (root mean square, with the stretches' anharmonicity taken out), which just misses our bar of 5%. This defect's two were 8% low and 5% high. HSE06's gap of amorphous InGaZnO₄ is 21% under measured ones, and DD-PBE0's and HISS's are 8 to 9% over.", "cell": {"atoms": "In24 Ga36 Zn12 O102", "side_Å": 13.03, "film's_density_g/cm³": 5.81}, "site": "cell 1, site 162 (InGa2), an O that was chosen at random, apart from its cell's others", "that_O_in_the_perfect_film": {"its_metals_(and_how_many_O_each_has)": "Ga at 1.83 Å (4 O), Ga at 1.87 Å (4 O), In at 2.16 Å (6 O)", "Bader_charge_e": -1.34, "electron's_potential_energy_over_the_mean_at_O_eV": -0.16, "atoms_within_3.5_Å_xyz": "O 0.00 0.00 0.00; Ga 0.51 0.97 1.46; Ga -1.63 -0.42 -0.83; In 0.94 -1.90 -0.40; Ga 0.33 0.97 -2.42; O -1.10 -2.18 -1.00; O 1.23 -0.85 -2.36; O -0.13 2.48 -1.33; O 1.56 -0.32 2.38; O -1.50 0.43 -2.46; O -2.90 -0.01 0.39; O 1.75 2.20 0.85; O 2.79 -0.96 -0.08; O -0.96 1.78 2.25; O 2.23 1.56 -2.11; Ga -2.72 1.24 1.76"}, "cell's_gap_eV": {"r²SCAN": 1.36, "HSE06": 2.52, "DD-PBE0": 3.54, "HISS": 3.45, "HSE06, relaxed": 2.57}, "calculated_static_permittivity_in_the_correction": 12.9, "charges": [{"charge": "+1", "starting_structures": "28", "hydrogen_is": "H on metal", "hydrogen": [{"nearest_O_Å": 2.683, "its_metals": "Ga at 1.61 Å (3 O), In at 2.09 Å (5 O)", "Bader_charge_e": -0.46}], "from_the_chosen_site_Å": 0.25, "film's_change": {"furthest_move": "Ga by 1.03 Å", "move_over_0.5_Å": "1 Ga and 2 O", "bonds_broken": "1 In–O", "bonds_made": "2 Ga–O"}, "atoms_within_3.5_Å_xyz": "H 0.00 0.00 0.00; Ga 0.62 1.02 1.08; In 0.84 -1.79 -0.70; O -1.15 -1.97 -1.41; O 1.63 -0.26 2.13; O -0.85 1.79 1.94; O 0.05 2.43 -1.42; O -2.83 0.03 -0.10; O 2.68 -0.85 -0.33; Ga -2.29 -0.53 -1.81; O 1.89 2.22 0.53; O 1.26 -0.76 -2.60; Ga 0.47 1.13 -2.75; Ga -2.55 1.16 1.38; O -1.32 0.69 -2.80; O -1.35 -1.27 2.71; O 0.93 -3.04 0.98", "H's_wavenumbers_cm⁻¹": [1751, 903, 633], "formation_energy_eV": {"r²SCAN": 3.61, "HSE06": 3.71, "DD-PBE0": 4.18, "HISS": 4.45, "HSE06, relaxed": 3.72}, "of_which_the_images'_correction_in_r²SCAN_eV": 0.06, "to_add_for_a_free_energy_eV": {"for its O, against 0.2 bar of O₂": {"100 °C": -0.4}, "for its H, against 0.05 bar of H₂": {"100 °C": 0.32}, "note": "Those two gases can't be in equilibrium together. In H₂, water sets a far lower potential for O, which wasn't calculated."}}, {"charge": "0", "starting_structures": "6, of which 2 trapped their charge elsewhere in the film and 4 gave electrons to the conduction band"}, {"charge": "−1", "starting_structures": "69, of which 43 gave electrons to the conduction band, 2 trapped their charge elsewhere in the film and 3 went to another place or bonding", "hydrogen_is": "H on metal", "hydrogen": [{"nearest_O_Å": 2.338, "its_metals": "In at 1.75 Å (4 O), Ga at 1.86 Å (3 O)", "Bader_charge_e": -0.41}], "trapped_electrons": {"of_the_highest_filled_level": "Ga with 3 O has 15% (and gains 0.80 e), Ga with 3 O has 8% (and gains 0.46 e)", "closest_of_those_metals": "Ga–Ga at 2.62 Å, against 3.42 in the perfect film"}, "from_the_chosen_site_Å": 2.93, "film's_change": {"furthest_move": "Ga by 0.46 Å"}, "atoms_within_3.5_Å_xyz": "H 0.00 0.00 0.00; In 0.18 1.68 -0.46; Ga 0.86 -1.61 0.35; O -0.57 -1.64 1.57; O 1.09 -1.41 -1.54; O -1.15 1.21 1.92; O 2.32 0.92 -0.55; O -2.01 1.37 -0.89; Ga -0.49 -0.29 2.84; Zn -2.37 -0.31 -1.83; In -2.84 0.56 0.96; Ga 2.75 -0.59 -1.61; O -3.06 -1.16 -0.19; O 0.43 3.21 0.99; Ga 2.58 -0.73 2.13", "H's_wavenumbers_cm⁻¹": [1754, 940, 527], "trapped_electrons'_Kohn–Sham_level_eV": {"r²SCAN": -0.97, "HSE06": -1.71, "DD-PBE0": -2.65, "HISS": -2.4, "HSE06, relaxed": -1.72}, "formation_energy_eV": {"r²SCAN": 5.66, "HSE06": 5.29, "DD-PBE0": 4.92, "HISS": 5.32, "HSE06, relaxed": 5.25}, "of_which_the_images'_correction_in_r²SCAN_eV": 0.11, "to_add_for_a_free_energy_eV": {"for its O, against 0.2 bar of O₂": {"100 °C": -0.4}, "for its H, against 0.05 bar of H₂": {"100 °C": 0.31}, "note": "Those two gases can't be in equilibrium together. In H₂, water sets a far lower potential for O, which wasn't calculated."}}], "level_(+1/−1)_from_the_conduction_edge_eV": {"r²SCAN": 1.03, "HSE06": 0.79, "DD-PBE0": 0.37, "HISS": 0.44, "HSE06, relaxed": 0.77}, "stable_charge_at_the_conduction_edge,_before_any_hop": {"r²SCAN": "+1", "HSE06": "+1", "DD-PBE0": "+1", "HISS": "+1", "HSE06, relaxed": "+1"}, "those_methods_agree_on_it": true, "formation_energy_of_this_site's_vacancy_with_no_H,_before_any_settling_elsewhere,_by_charge_eV": {"+2": {"r²SCAN": 3.8, "HSE06": 3.9, "DD-PBE0": 4.81, "HISS": 4.98, "HSE06, relaxed": 3.92}, "0": {"r²SCAN": 4.07, "HSE06": 3.9, "DD-PBE0": 3.98, "HISS": 4.37, "HSE06, relaxed": 3.9}}, "energy_of_filling_it_from_H₂,_for_each_H,_with_electrons_at_the_conduction_edge_eV": {"from charge 0 to +1": {"r²SCAN": -0.46, "HSE06": -0.19, "DD-PBE0": 0.21, "HISS": 0.08, "HSE06, relaxed": -0.18}, "from charge +2 to +1": {"r²SCAN": -0.2, "HSE06": -0.2, "DD-PBE0": -0.62, "HISS": -0.53, "HSE06, relaxed": -0.2}}, "notes": ["At charge −1, a start whose charge was trapped further off, and so doesn't count as this defect's, lay 0.2 eV lower in the search.", "At charge −1, a start in which the vacancy or its H went to another place or bonding lay 0.2 eV lower in the search."], "note_on_the_runs": "A run of rough relaxations has up to four, with the time of all and the steps of the longest.", "run_times": ["rough r²SCAN relaxations of a search, in our DFT code, 12 runs (174 atoms): 57 to 280 s each on 8 vCPUs (AMD EPYC).", "relaxations with a learned potential, and not DFT, 2 runs (174 atoms): 4 to 6 s each on one shared H100.", "rough r²SCAN relaxations of a search, in our DFT code, 31 runs (174 atoms): 102 to 1,555 s each on 4 vCPUs (AMD EPYC, Intel Xeon).", "r²SCAN relaxation and single point, in our DFT code, 2 runs (174 atoms): 218 to 223 s each on 8 vCPUs (AMD EPYC).", "single points in HSE06, DD-PBE0, HISS, with the search for lower states, in our DFT code, 2 runs (174 atoms): 40 to 56 s each on one H100.", "HSE06 relaxation and single point, in our DFT code, 2 runs (174 atoms): 24 s each on one H100.", "r²SCAN force constants by finite differences, in our DFT code, 3 runs (174 atoms): 219 to 302 s each on 8 vCPUs (AMD EPYC, Intel Xeon).", "the molecule O₂ in each method, in our DFT code (2 atoms): 42 s on one H200.", "the molecule H₂ in each method, in our DFT code (2 atoms): 59 s on one H200.", "rough r²SCAN relaxations of a search, in our DFT code (174 atoms): 13 s on one H200.", "r²SCAN relaxation and single point, in our DFT code (174 atoms): 17 s on one H200.", "single points in HSE06, DD-PBE0, HISS, with the search for lower states, in our DFT code (174 atoms): 57 s on one H200.", "HSE06 relaxation and single point, in our DFT code (174 atoms): 25 s on one H200.", "single points in r²SCAN, HSE06, DD-PBE0, HISS, with the search for lower states, in our DFT code (174 atoms): 138 s on one H200.", "single points in HSE06, with the search for lower states, in our DFT code (174 atoms): 40 s on one H200."]}